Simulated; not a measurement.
{"formula": "Fr2PuO4", "space_group": "I4/mmm", "property": "refractive index and optical absorption", "method": {"name": "r²SCAN by independent particles, moved to HSE06's gap, without excitons, local fields, phonons or spin–orbit coupling", "program": "dft", "known_error": "In our test on PbTe, whose gap spin–orbit coupling nearly closes, this method falsely made it a solar cell of 28% efficiency."}, "notes": ["Spin–orbit coupling, which is left out, splits a partly filled f shell, and may change the gap and this spectrum markedly.", "The onsets share the error of HSE06's gap. We have no test on such magnets, and in our tests on four magnetic dioxides of actinides HSE06 missed the measured gap by 0.3 eV on average.", "The remaining notes are on the crystal's structure and ground state.", "Nearly all the compounds of Fr from which the hull is built are copies of like elements' compounds, so a missing competing phase is likelier than usual.", "A partly filled 5f shell has several states in r²SCAN, and a calculation can end in one that is up to 0.1 eV per atom above the lowest, with another gap and another ranking of the magnetic orders.", "r²SCAN puts the filled 5f levels of plutonium too high and the empty ones too low, so the real gap may be much wider than r²SCAN's, as it was by 1.5 to 2 eV in our tests of three dioxides.", "With spin–orbit coupling a gap in r²SCAN is usually too narrow, so it needn't be nearer the real one than the gap without.", "r²SCAN can choose the wrong magnetic order, or give one to a crystal that really has none."], "caution": "Some of these results are doubtful; see the notes after them.", "structure": {"cell": {"a": 4.421, "c": 15.398}, "sites": [["Fr", "4e", 0, 0, 0.3483], ["Pu", "2a", 0, 0, 0], ["O", "4c", 0, 0.5, 0], ["O", "4e", 0, 0, 0.1213]], "relaxed_in": "r²SCAN", "starting_structure": "a guess, made by putting other elements into another crystal's structure, with its cell estimated from like compounds, by learned potentials and a fit to DFT's volumes"}, "values": {"refractive_index_at_long_wavelengths": 2.02, "electronic_permittivity": 4.08, "refractive_index_at_589_nm": 2.11, "refractive_index_at_589_nm_by_polarisation": {"across c": 2.13, "along c": 2.07}, "birefringence_at_long_wavelengths": 0.011, "birefringence_at_589_nm": 0.058, "abbe_number": null, "onset_of_direct_absorption_at_1_per_μm_eV": 2.59, "onset_above_band_gap_eV": 0.31, "onset_of_direct_absorption_at_10_per_μm_eV": 3.32, "direct_absorption_at_589_nm_per_μm": 0, "efficiency_of_an_ideal_solar_cell_0.5_μm_thick_by_direct_absorption_percent": 6.5}, "ground_state": {"method": "r²SCAN", "program": "dft", "energy_above_hull_meV_per_atom": 0, "magnetic_order": "antiferromagnetic"}, "notes_on_the_results": {"notes": ["Spin–orbit coupling takes much of r²SCAN's gap, so this spectrum, which lacks it, may be far from the real one.", "Every transition is moved up by 1.51 eV, which makes the least direct gap 2.49 eV, as in HSE06. The band gap in HSE06 is 2.27 eV, and without phonons nothing is absorbed between the two.", "The transition across r²SCAN's least direct gap is forbidden or nearly so: its Kane energy 2|p|²/m is under 0.01 eV. No transition at that point up to 3.0 eV higher has a mean Kane energy of 1 eV.", "Some polarisation reaches 1 per μm at 2.58 eV, but from 2.81 to 3.02 eV none does, and only at 3.30 eV do they all. By axis, it is first reached at 2.58 eV across c and 3.30 eV along c. In between, the strongest absorption falls back to 0.14 per μm, at 2.92 eV.", "Up to 9 eV, the mean ε₂, smoothed by 0.1 eV, has 5 peaks, of which the lowest in energy and the most prominent are 0.30 at 2.7 eV, 1.7 at 3.5 eV, 2.0 at 4.6 eV and 3.2 at 6.6 eV.", "The mean index rises by 0.1378 from 656 to 486 nm, for an Abbe number of 8.0, which doesn't count, since the crystal absorbs at or near those wavelengths.", "Sunlight (AM1.5G) offers 9.4 mA/cm² above the band gap of 2.27 eV, of which a film 500 nm thick on a mirror, with no reflection at its front, absorbs 3.6 by direct transitions. With only the radiative loss of a perfect absorber with that gap, a film's efficiency would be 6.5%. That is as uncertain as the absorption near the edge.", "The shift exceeds the gap that it corrects, so the strength of the absorption near the edge is uncertain. Where that absorption is strong, the index is uncertain too, even at long wavelengths. In a magnet one shift for all transitions is crude, and those within an ion's own shell, which colour many such crystals, are missing. Its magnetic order, with its orbitals, has less symmetry than the given structure, and so adds to any difference between polarisations. Domains, or warmth, would average that part out. With Pu, spin–orbit coupling could lower the edge by anything from almost nothing to about 1.2 eV, and no value from this spectrum is corrected for that. If p, d or f levels of Pu form a band edge, spin–orbit coupling mixes them, which can brighten a weak or forbidden transition, though not one that parity forbids, and can shrink the spread between polarisations. r²SCAN misplaces the f levels of Pu, so the transitions from or to them are unreliable.", "The order of its spins splits polarisations that the given structure makes alike, so the spread of the onsets is unsure, and the birefringence may owe something to that order.", "A weaker band lies below the main absorption, and the onset at 1 per μm may be either's.", "The remaining notes are on the crystal's structure and ground state.", "The ground state's moments on plutonium are the spins alone, without the orbital moments that spin–orbit coupling brings. The real moments on plutonium, and their order, may be quite different, or they may vanish.", "In its magnetic order, a distortion strains the crystal by up to 0.4% and shifts atoms by up to 0.03 Å, which is averaged out in the structure that is given."]}, "run_times": {"this_property": ["HSE06 single point with band energies, 2 runs (14 atoms, 25 k-points, bands at 6 k-points, spin-polarised): 16 min each on 32 vCPUs (Intel Xeon).", "PBEsol+U single point, 2 runs (14 atoms, 12 k-points, spin-polarised): 23 to 28 s each on 4 vCPUs (Intel Xeon).", "PBEsol+U search for the lowest filling of the orbitals (14 atoms, 12 k-points, spin-polarised, light settings): 2.1 min on 4 vCPUs (Intel Xeon).", "r²SCAN single point with independent-particle optics, 2 runs (14 atoms, 144 k-points, spin-polarised): 58 s (1 k-point for the optics, 45 empty bands) and 15 min (82 empty bands, k·p interpolation between the k-points) on 16 vCPUs (Intel Xeon).", "Together these used 22 vCPU-hours."]}}